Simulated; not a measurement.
{"formula": "MgS2O6F2", "space_group": "P-3", "property": "Seebeck coefficient against doping and temperature", "of": {"carriers": "holes"}, "method": {"name": "Boltzmann equation at a constant relaxation time, on r²SCAN's bands with spin–orbit coupling and without rVV10", "program": "The DFT code and BoltzTraP2 26.3.1", "known_error": "In our only tests with gaps over 1 eV in r²SCAN, on three oxides and TiCoSb, whose gaps reach 2.2 eV, it fell short of all 14 measured coefficients, typically by a third."}, "notes": ["BoltzTraP2 interpolated the bands from 106 k-points that symmetry leaves distinct, and misses further points near the edges by about 1 meV.", "Each mass is that of one parabolic band with as many holes and the same conductivity or Seebeck coefficient.", "While one sign of carrier conducts, the coefficient depends on how the relaxation time changes with energy, and not on its length. The second set of values has scattering in proportion to the density of states, which in doped crystals missed measurements by more, nearly always falling short, and sometimes had the wrong sign.", "Doping only moves the Fermi level in the static crystal's bands, which is crude at 10²¹ per cm³. Phonon drag and polarons are left out, and whether the crystal can be so doped or so heated isn't calculated.", "The remaining notes are on the crystal's structure and ground state.", "The gap in r²SCAN+rVV10 is typically 20 to 30% too narrow, by our tests."], "caution": "Some of these results are doubtful; see the notes after them.", "values": {"net_doping_per_cm3": [1e+18, 1e+19, 1e+20, 1e+21], "seebeck_coefficient_microvolt_per_K": {"300 K": [890, 692, 493, 294], "600 K": [910, 712, 513, 313], "900 K": [912, 714, 515, 315]}, "seebeck_coefficient_with_scattering_by_density_of_states_microvolt_per_K": {"300 K": [925, 727, 529, 334], "600 K": [959, 761, 562, 362], "900 K": [957, 758, 560, 359]}, "seebeck_coefficient_by_axis_microvolt_per_K": {"a": {"300 K": [892, 694, 495, 296], "600 K": [911, 713, 514, 314], "900 K": [913, 714, 516, 315]}, "c": {"300 K": [838, 640, 441, 241], "600 K": [872, 674, 475, 276], "900 K": [890, 692, 494, 294]}}, "conductivity_over_relaxation_time_1e18_per_ohm_m_s": {"300 K": [0.002, 0.02, 0.2, 2.0], "600 K": [0.0017, 0.017, 0.17, 1.7], "900 K": [0.0015, 0.015, 0.15, 1.5]}, "conductivity_over_relaxation_time_by_axis_1e18_per_ohm_m_s": {"a": {"300 K": [0.0029, 0.029, 0.29, 2.9], "600 K": [0.0025, 0.025, 0.25, 2.5], "900 K": [0.0022, 0.022, 0.22, 2.1]}, "c": {"300 K": [0.00021, 0.0021, 0.021, 0.2], "600 K": [0.00012, 0.0012, 0.012, 0.12], "900 K": [9.3e-05, 0.00093, 0.0093, 0.09]}}, "fermi_level_below_the_valence_band_top_eV": {"300 K": [-0.22, -0.16, -0.1, -0.04], "600 K": [-0.47, -0.35, -0.23, -0.11], "900 K": [-0.73, -0.55, -0.37, -0.19]}, "conductivity_mass_in_electron_masses": {"300 K": [14, 14, 14, 14], "600 K": [17, 17, 17, 17], "900 K": [19, 19, 19, 19]}, "seebeck_mass_in_electron_masses": {"300 K": [22, 22, 21, 21], "600 K": [13, 13, 13, 12], "900 K": [8.5, 8.5, 8.5, 8.2]}, "highest_power_factor_over_relaxation_time_1e10_W_per_m_K2_s": {"300 K": 17, "600 K": 16, "900 K": 14}, "doping_at_that_power_factor_per_cm3": {"300 K": 1e+21, "600 K": 1e+21, "900 K": 1e+21}, "seebeck_coefficient_at_that_power_factor_microvolt_per_K": {"300 K": 294, "600 K": 313, "900 K": 315}, "gap_of_these_bands_eV": 7.1}, "structure": {"cell": {"a": 5.038, "c": 6.515}, "sites": [["Mg", "1a", 0, 0, 0], ["S", "2d", "1/3", "2/3", 0.2345], ["O", "6g", 0.0851, 0.3654, 0.1827], ["F", "2d", "1/3", "2/3", 0.4734]], "relaxed_in": "r²SCAN+rVV10", "starting_structure": "a guess, made by putting other elements into another crystal's structure, and relaxing or resizing it with learned potentials"}, "ground_state": {"method": "r²SCAN+rVV10", "program": "dft", "energy_above_hull_meV_per_atom": 0, "magnetic_order": "none"}, "notes_on_the_results": {"notes": ["The holes are so heavy that they may hop rather than move in bands, which the calculation assumes.", "The bands have a gap of 7.10 eV, against a gap of 7.09 eV without spin–orbit coupling.", "Within 0.3 eV of their top, the valence bands have maxima at L (one valley) and at L (one valley, 0.02 eV lower). Valleys with a barrier of under 15 meV between them count as one.", "The values without an axis are for grains of all orientations side by side. It can conduct under 5% as well along c as it does at best, so the coefficient there is of little use.", "The highest power factor is sought among the dopings of 10¹⁷ to 10²¹ per cm³ that give the coefficient the carriers' own sign, and leave the Fermi level within 0.5 eV of the gap. At 300, 600 and 900 K it is still rising at one of those limits."]}, "run_times": {"this_property": ["r²SCAN single point, 2 runs (11 atoms): 6 s (81 k-points) and 9 s (288 k-points) on 4 vCPUs.", "r²SCAN single point with band energies, 2 runs (11 atoms, 81 k-points): 4 s (bands at 25 k-points) and 11 s (bands at 88 k-points) on 4 vCPUs (AMD EPYC).", "r²SCAN+SOC single point with band energies, 3 runs (11 atoms, 81 k-points): from 8 s (bands at 27 k-points) to 12 s (bands at 67 k-points) on 16 vCPUs (AMD EPYC), summing to 29 s.", "BoltzTraP2, band interpolation and Boltzmann transport (11 atoms, 8 bands, 106 irreducible k-points): 6 s on 4 vCPUs (Intel Xeon).", "BoltzTraP2, band interpolation and search for valleys (11 atoms, 8 bands, 106 irreducible k-points): 2 s on 4 vCPUs (Intel Xeon).", "Together these used 10 vCPU-minutes."]}}